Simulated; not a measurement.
{"formula": "Rb3PbHg2F9", "space_group": "P-3m1", "property": "effective masses", "method": {"name": "r²SCAN without spin–orbit coupling or phonons, as the bare bands' conductivity masses, averaged over each edge's carriers at 300 K", "program": "The DFT code and BoltzTraP2 26.3.1", "known_error": "In our tests against HSE06 with spin–orbit coupling, r²SCAN's mean masses were 8% off for the electrons of 12 semiconductors and 13% off for the holes of nine, which were mostly too light."}, "notes": ["A carrier's mass is the harmonic mean over directions.", "The distance to the next band is the least at one k-point, among the states within 0.1 eV of the edge.", "Spin–orbit coupling on its heavy atoms can change the masses markedly."], "caution": "The crystal's structure or ground state is in some doubt; see the notes after the results.", "values": {"electron_mass_mₑ": 0.42, "electron_masses_by_direction_mₑ": {"in the ab plane": 0.48, "along c": 0.34}, "electron_density_of_states_mass_mₑ": 0.42, "effective_density_of_conduction_states_at_300_K_per_cm3": 6.9e+18, "conduction_bottom_at": "A", "distance_to_the_next_conduction_band_eV": 2.57, "hole_mass_mₑ": 0.83, "hole_masses_by_direction_mₑ": {"in the ab plane": 0.86, "along c": 0.77}, "hole_density_of_states_mass_mₑ": 1.3, "effective_density_of_valence_states_at_300_K_per_cm3": 3.7e+19, "valence_top_at": "H", "distance_to_the_next_valence_band_eV": 1.54}, "structure": {"cell": {"a": 6.464, "c": 8.217}, "sites": [["Rb", "1a", 0, 0, 0], ["Rb", "2d", "1/3", "2/3", 0.2842], ["Pb", "1b", 0, 0, 0.5], ["Hg", "2d", "1/3", "2/3", 0.8349], ["F", "3e", 0.5, 0, 0], ["F", "6i", 0.1636, 0.8364, 0.6858]], "relaxed_in": "r²SCAN", "starting_structure": "a calculated one from the Alexandria database"}, "ground_state": {"method": "r²SCAN", "program": "dft", "energy_above_hull_meV_per_atom": 22, "magnetic_order": "none"}, "notes_on_the_results": {"notes": ["The remaining notes are on the crystal's structure and ground state.", "Spin–orbit coupling narrows the gap in r²SCAN little, if at all. In our tests on such compounds of Pb, Bi or Po, that gap was typically 20 to 30% narrower than HSE06's, which may itself be too wide."]}, "run_times": {"this_property": ["r²SCAN single point with band energies, 2 runs (15 atoms, 36 k-points): 8 s (bands at 3 k-points) and 16 s (bands at 31 k-points) on 4 vCPUs (Intel Xeon).", "r²SCAN single point with band energies, 4 runs (15 atoms, 36 k-points): from 8 s (bands at 137 k-points) to 22 s (bands at 320 k-points) on 16 vCPUs (Intel Xeon), summing to 62 s.", "BoltzTraP2, band interpolation and Boltzmann transport (15 atoms, 2 bands, 288 irreducible k-points): 10 s on 4 vCPUs (Intel Xeon).", "Together these used 19 vCPU-minutes."]}}